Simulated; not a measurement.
{"formula": "ScTi2V", "space_group": "P4/mmm", "property": "magnetic ground state among collinear orders", "method": {"name": "r²SCAN", "program": "dft", "known_error": "On metals of V to Ni other than oxides and halides in our tests, it told rightly whether a magnet has a net moment or is an antiferromagnet in 82 of 96, made strong magnets' net moments 14% too large on average, and gave moments to 13 of 22 that have no magnetic order. Its competing phases and elements may have used any of our builds. Put on one zero, their energies agreed within 0.13 meV per atom in nine of ten, but about one magnetic run in fifty ended in another state."}, "notes": ["The moments are spins alone, and a site's is that within a sphere whose radius is about 0.4 of its atom's shortest bond.", "The polarisation is averaged over about 0.1 eV.", "Moments that are too large can reverse the polarisation's sign, as they do in iron.", "In our tests r²SCAN made most magnetic metals' net moments too large, a few by over half. A weak moment can be several times too large, and even a large one may not be real."], "caution": "Some of these results are doubtful; see the notes after them.", "values": {"magnetic_order": "ferrimagnetic", "kind_of_order_is_decided_in_this_method": false, "net_moment_μB_per_formula_unit": 0.12, "magnetisation_T": 0.018, "site_moments_μB": {"Sc": 0.5, "Ti": 0.48, "V": -1.73}, "spin_polarisation_at_fermi_level_percent": 77, "list_of_orders": [{"order": "parallel spins on V", "energy_meV_per_magnetic_atom": 0}, {"order": "spins opposed in none of the V–V pairs at 3.29 Å, none at 4.66 Å and all at 6.88 Å", "energy_meV_per_magnetic_atom": 0.6}, {"order": "spins opposed in 1/4 of the V–V pairs at 3.29 Å, half at 4.66 Å and none at 6.88 Å", "energy_meV_per_magnetic_atom": 60}, {"order": "spins opposed in half of the V–V pairs at 3.29 Å, half at 4.66 Å and none at 6.88 Å", "energy_meV_per_magnetic_atom": 72}, {"order": "spins opposed in all of the V–V pairs at 3.29 Å, none at 4.66 Å and none at 6.88 Å", "energy_meV_per_magnetic_atom": 110}]}, "structure": {"cell": {"a": 3.292, "c": 6.88}, "sites": [["Sc", "1a", 0, 0, 0], ["Ti", "2h", 0.5, 0.5, 0.2994], ["V", "1b", 0, 0, 0.5]], "relaxed_in": "r²SCAN", "starting_structure": "a calculated one from the Alexandria database"}, "ground_state": {"method": "r²SCAN", "program": "dft", "energy_above_hull_meV_per_atom": 87}, "notes_on_the_results": {"notes": ["By their coarse meshes of k-points, the list's energies can be several meV off.", "The magnetic order is undecided, since the lowest states are too close to rank with confidence. The values are for one of them. The sites' moments are largely cancelled by an opposed spin that is spread over the other atoms and between them.", "This is the lowest state found from ten collinear starts. The list's distances and energies, per V, are from rougher runs with fewer k-points, on the structure relaxed from parallel spins. With the two compared states relaxed and with the full k-points, the best other state whose large spins aren't parallel lies 1.5 meV per V higher. The list leaves out further states, from +97 up."]}}